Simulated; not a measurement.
{"formula": "Ca2Ir4Ge3Si", "space_group": "P-4m2", "property": "plasma frequency and Fermi velocity", "method": {"name": "r²SCAN", "program": "The DFT code and BoltzTraP2 26.3.1", "known_error": "In our tests on 28 metals, its plasma frequencies missed the measured ones by 13% in the median and were mostly too high, most of all in the magnets Fe and FeSn, at 1.7 and 2.6 times the measured."}, "notes": ["BoltzTraP2 interpolated the bands from 288 irreducible k-points. The sums over the Fermi surface are at 300 K, without spin–orbit coupling. The plasma frequency is Drude's, unscreened. All electrons are taken to have one mean free path λ, which isn't calculated. Correlations that make electrons heavier are left out."], "structure": {"cell": {"a": 4.166, "c": 10.187}, "sites": [["Ca", "2g", 0, 0.5, 0.2499], ["Ir", "1a", 0, 0, 0], ["Ir", "1b", 0.5, 0.5, 0], ["Ir", "2g", 0, 0.5, 0.6254], ["Ge", "1c", 0.5, 0.5, 0.5], ["Ge", "2g", 0, 0.5, 0.8695], ["Si", "1d", 0, 0, 0.5]], "relaxed_in": "r²SCAN", "starting_structure": "a calculated one from the Alexandria database"}, "values": {"plasma_frequency_eV": 4.09, "rms_fermi_velocity_1e5_m_per_s": 5.37, "resistivity_times_mean_free_path_1e-16_ohm_m2": 17.0, "lowest_plasma_frequency_eV": 2.07, "highest_plasma_frequency_eV": 4.79, "resistivity_times_mean_free_path_along_best_axis_1e-16_ohm_m2": 12.8, "resistivity_times_mean_free_path_along_worst_axis_1e-16_ohm_m2": 52.1}, "ground_state": {"method": "r²SCAN", "program": "dft", "energy_above_hull_meV_per_atom": 61, "magnetic_order": "none"}, "notes_on_the_results": {"notes": ["The plasma frequency is 4.79 eV in the ab plane and 2.07 along c, with a root mean square of 4.09. On their own k-mesh, these sums have 0.39 states per eV and atom at the Fermi level.", "The resistivity times λ is 12.8 × 10⁻¹⁶ Ω m² in the ab plane and 52.1 along c, with a harmonic mean of 17.0."]}, "run_times": {"this_property": ["r²SCAN single point with band energies (10 atoms, 256 k-points, bands at 50 k-points): 30 s on 4 vCPUs (AMD EPYC).", "r²SCAN single point with band energies, 4 runs (10 atoms, 256 k-points): from 15 s (bands at 126 k-points) to 27 s (bands at 320 k-points) on 16 vCPUs (AMD EPYC), summing to 85 s.", "BoltzTraP2, band interpolation and Boltzmann transport, 3 runs (10 atoms, 9 bands): from 5 s (50 irreducible k-points) to 9 s (126 irreducible k-points) on 4 vCPUs (AMD EPYC), summing to 21 s.", "Together these used 26 vCPU-minutes."]}}